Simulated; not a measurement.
{"formula": "Sr2Ni3RhSn4", "space_group": "P-4m2", "property": "orbital make-up of the electronic states", "method": {"name": "r²SCAN, with Löwdin's projections of the states", "program": "our DFT code", "known_error": "In our tests on 61 crystals, our DFT code and VASP agreed within 0.05 eV on a centre and 1 point on a share nine times in ten, but another choice of orbitals often changes a share by 10 to 60% of itself, and typically moves a centre by 0.1 eV, or by 0.3 for an early metal's d and 0.7 for a metal's p."}, "notes": ["Our DFT code projects the states on free atoms' orbitals, made orthogonal by Löwdin's method, and our own script averages over energy, so counts and shares are approximate.", "A shell's centre is the mean energy of the middle 80% of its filled states, over all its element's atoms, and its marks are the means around their 10% and 90% points. Its count includes its share of the bonds, so a formally empty shell has one too.", "Energies are from the Fermi level, and states are counted down to −12 eV, or −17 for Sn 5s and Sn 5p. A shell may have gaps between its marks, so its centre is a mean and needn't be a level. Weight in a distant band can pull a mark far out, and the centre too.", "Densities of states are of both spins, and are converged to about 5%, except beside narrow peaks and in dips. Those at the Fermi level are averaged over about 0.1 eV, so beside a steep edge they take in its tail.", "The rest of the states lies in shells that aren't named, such as most elements' outer s, or in no orbital, as between the atoms. Most metals' empty p shells aren't projected on, so their neighbours' counts and shares take in part of that weight.", "The empty d shell of Sr is projected on for the shares, and not for the counts.", "The d shell of Sr is wide enough to take in part of the neighbours' states, so its weight at the Fermi level can be too high.", "These states are calculated without spin–orbit coupling, which would split Sn 5p."], "values": {"filled_shells": {"Ni 3d": {"electrons_per_atom": 9.0, "centre_eV": -1.66, "lower_mark_eV": -2.7, "upper_mark_eV": -0.9}, "Rh 4d": {"electrons_per_atom": 8.6, "centre_eV": -2.39, "lower_mark_eV": -3.8, "upper_mark_eV": -1.1}, "Sn 5s": {"electrons_per_atom": 1.5, "centre_eV": -7.61, "lower_mark_eV": -9.4, "upper_mark_eV": -3.3}, "Sn 5p": {"electrons_per_atom": 3.1, "centre_eV": -2.83, "lower_mark_eV": -5.5, "upper_mark_eV": -0.6}}, "states_at_the_fermi_level_per_eV_per_atom": 0.64, "mean_states_per_eV_per_atom_in_ranges_from_the_fermi_level": {"−1.5 to 0 eV": 1.0, "−0.3 to 0 eV": 0.69, "0 to 0.3 eV": 0.55, "0 to 1.5 eV": 0.45}, "shares_at_the_fermi_level_percent": {"Ni 3d": 31, "Sn 5p": 30, "Rh 4d": 15, "Sr 4d": 14, "Sn 5s": 2, "the rest": 7}, "states_at_the_fermi_level_per_eV_per_atom_of_its_element": {"Sr 4d": 0.45, "Ni 3d": 0.67, "Rh 4d": 0.99, "Sn 5s": 0.035, "Sn 5p": 0.48}}, "structure": {"cell": {"a": 4.478, "c": 10.494}, "sites": [["Sr", "2g", 0, 0.5, 0.2461], ["Ni", "1a", 0, 0, 0], ["Ni", "2g", 0, 0.5, 0.6265], ["Rh", "1b", 0.5, 0.5, 0], ["Sn", "1c", 0.5, 0.5, 0.5], ["Sn", "1d", 0, 0, 0.5], ["Sn", "2g", 0, 0.5, 0.873]], "relaxed_in": "r²SCAN", "starting_structure": "a calculated one from the Alexandria database"}, "ground_state": {"method": "r²SCAN", "program": "our DFT code", "energy_above_hull_meV_per_atom": 31, "magnetic_order": "none"}, "notes_on_the_results": {"notes": ["Within 1.5 eV of the Fermi level the density of states, per eV and atom and averaged over about 0.1 eV, is highest (4.19) at the lower end of that range. Within 1.5 eV of the Fermi level it is lowest (0.33) at the upper end of that range."]}, "run_times": {"this_property": ["Our DFT code, r²SCAN single point with density of states, 2 runs (10 atoms, 256 k-points, 1,575-point k-mesh for the density of states): 40 to 43 s each on 16 vCPUs (AMD EPYC).", "Of these, the runs added for the analysis of the shells (methods run: r²SCAN) used 11 vCPU-minutes.", "Of these, the runs added for the analysis of the Fermi level (methods run: r²SCAN) used 11 vCPU-minutes.", "A calculation may also rest on runs that weren't added for it."]}}